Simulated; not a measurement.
{"formula": "Ba4Ag3Zn", "space_group": "Pmm2", "property": "optical response and colour of a metal", "method": {"name": "r²SCAN", "program": "dft", "known_error": "In our tests on 21 metals, its reflectance near 633 nm missed the measured one by 4 percentage points in the median, but by 19 to 28 in copper, TiN and AuAl₂, and in an earlier test by 38 in VN."}, "notes": ["The spectrum is that of independent particles, without local fields or spin–orbit coupling. The free electrons' damping isn't calculated, but taken as 0.1 eV. The transitions between bands are smeared by 0.1 eV, and their lifetimes, which would smooth peaks and dips, are left out.", "A reflectance is a flat surface's at normal incidence, and the colour is that of its mirror reflection in daylight. They and ε are means over polarisations. The film is free-standing and has that mean ε, and the sunlight is AM1.5G. The sphere is far smaller than the wavelength, and a value for a range is a mean over photon energy.", "r²SCAN puts the filled d bands of Ag too high, so any transitions from them begin too low, in a true metal by some tenths of an eV.", "The lowest plasmon is taken as the first energy at which ε₁ rises through zero with an ε₂ under 2, or under 5 if that zero is sharp. The strongest peak of energy loss can lie far higher."], "structure": {"cell": {"a": 4.704, "b": 4.95, "c": 12.474}, "sites": [["Ba", "1a", 0, 0, 0], ["Ba", "1b", 0, 0.5, 0.2781], ["Ba", "1c", 0.5, 0, 0.501], ["Ba", "1d", 0.5, 0.5, 0.7776], ["Ag", "1a", 0, 0, 0.7034], ["Ag", "1b", 0, 0.5, 0.5743], ["Ag", "1c", 0.5, 0, 0.1959], ["Zn", "1d", 0.5, 0.5, 0.0805]], "relaxed_in": "r²SCAN", "starting_structure": "a calculated one from the Alexandria database"}, "values": {"unscreened_plasma_energy_of_free_electrons_eV": 3.05, "least_unscreened_plasma_energy_over_polarisations_eV": 2.16, "polarisation_of_plasmon_and_onset": "along b", "lowest_plasmon_eV": 7.53, "interband_onset_eV": null, "reflectance_percent": {"450 nm": 43, "550 nm": 53, "633 nm": 61, "650 nm": 63}, "permittivity_at_633_nm": {"ε1": -6.3, "ε2": 7.2}, "interband_ε2": {"0.5 eV": 46, "0.75 eV": 38, "1 eV": 29, "1.25 eV": 24, "1.5 eV": 15, "2 eV": 6.9, "3 eV": 5.1, "5 eV": 3.0}, "plasmonic_quality_−ε1/ε2_at_633_nm": 0.88, "colour_CIELAB": {"L*": 78, "a*": 0, "b*": 11, "C*": 11}, "sunlight_absorbed_by_an_opaque_piece_percent": 39, "daylight_through_a_10_nm_film_percent": 50, "width_of_hyperbolic_range_eV": 0.0, "absorption_of_a_small_sphere_in_water_um2_per_um3": {"400 to 700 nm": 41, "700 to 1350 nm": 6.9}, "mean_interband_ε2_from_800_to_2500_nm": 30}, "ground_state": {"method": "r²SCAN", "program": "dft", "energy_above_hull_meV_per_atom": 12, "magnetic_order": "none"}, "notes_on_the_results": {"notes": ["The free electrons' plasma energy is 3.05 eV (3.0 along a, 3.7 along b and 2.2 along c). The plasmon is given for light polarised along b, where the crystal conducts best. That polarisation's ε₁ first rises through zero at 4.17 eV, but with an ε₂ of 2.9 that is too damped to count as a plasmon. With such a loss a zero counts only if its width is under a fifth of its energy, and this one's width is 1.32 eV. The lowest zero that is sharp, or has little loss, is the plasmon at 7.53 eV. By axis, the lowest plasmons are: 7.29 eV (a zero at 4.27 eV is too damped) along a, 7.53 eV (a zero at 4.17 eV is too damped) along b and 7.30 eV (a zero at 0.45 eV is too damped) along c.", "For light polarised along b, the ε₂ of the transitions between bands is already over 1 at 0.3 eV, the lowest energy that is looked at, so no onset is given. A clear window, in which it stays under 1 just above the plasmon, is looked for only where the plasmon lies under 5 eV.", "At 633 nm, depending on the polarisation, it reflects 63% along a, 62% along b and 59% along c, a contrast of 4 points.", "Between 0.5 and 5 eV, a small sphere of it in water absorbs with its most prominent peak at 3.86 eV, where its cross-section for each volume is 98 μm² per μm³ and ε is −2.5 + 2.5i for the polarisation that absorbs most. The sphere's plasmon needs ε₁ near −3.5 and a small ε₂.", "From 4.18 eV to 5.78 eV, ε₁ is negative for one polarisation and positive for another, and that is the widest of several such stretches. But to count as hyperbolic it has to be larger in size than ε₂ in both, and no such range is 0.05 eV wide. Within that stretch it comes nearest at 4.88 eV, where ε is 0.66 + 3.1i along a, −0.85 + 2.9i along b and 0.56 + 2.5i along c."]}, "run_times": {"this_property": ["r²SCAN single point with independent-particle optics (8 atoms, 200 k-points, 97 empty bands): 50 min on 4 vCPUs (AMD EPYC)."]}}